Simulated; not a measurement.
{"step": "SiI* → I* + Si*", "face": "HfSi(210)", "about": "Part of a network of reactions for the thermal atomic layer deposition of HfSi on itself. The slab was cut from the crystal at rev-vdW-DF2's lattice (a = 6.878, b = 3.778, c = 5.234 Å), and is 6.0 Å thick, with its lowest 42% of atoms held and Si outermost. In rev-vdW-DF2 it had the lowest surface energy of 39 endings of 9 low-index faces that aren't polar, each in its smallest cell, at chemical potentials midway between those of the film's equilibria with its two neighbouring solids. In rev-vdW-DF2's tests of this slab with Cl, CO and an adatom, a finer k-mesh than the energies' moved an energy of adsorption by up to 0.004 eV (0.2%), a wider cell (where the site was the same) by 0.009 eV (0.5%), and more held layers by 0.07 eV (4.1%), where the percentages are of those energies' mean size.", "method": "Plane-wave PAW DFT in our DFT code. rev-vdW-DF2 made the structures and vibrations, from starts that learned potentials proposed, and r²SCAN+rVV10, optB88-vdW and RPBE are single points on those structures. optB88-vdW is close kin to rev-vdW-DF2, so their agreement shows little, and RPBE has no dispersion, so it binds large fragments too weakly. A star marks what is adsorbed. Each fragment is alone in its cell on a clean face, where a film that grows is crowded and rough. Energies are electronic, with no zero-point energy unless they say so. The slab is Hf24Si24, with its lowest 20 atoms held, in a cell of 1.07 nm² by 22.5 Å, with a dipole correction. Its k-mesh is 2×2 shifted for structures and 3×3 for energies, which are extrapolated from a Gaussian smearing of 0.2 eV. Each energy had a search for lower electronic states. rev-vdW-DF2's also tested for a magnet, and the other methods have spin only where it found one. Wavenumbers are with the slab held still, so by the reduced mass the stretch of a bond to one of its atoms is too low, by up to about half where that atom is much the lighter. Reactants and products are each at their lowest found, and apart, from runs that aren't among those timed here. Atoms count as bonded within 1.22 times the sum of their covalent radii plus 0.1 Å, and hollows of different stacking aren't told apart.", "search": "The learned potential PET-MAD began 18 scans and 40 guesses with the bonds half made, and refined the lowest, which it also tried at 24 other places. Another learned potential climbed from 32 copies of the lowest tops. DFT tried 3 of the lowest paths, and a lower one may exist. Moves between sites and conformers are taken to be faster than the step. One calculator jumped between all these structures, which is the likely cause of any warning on its trajectory's energy.", "known_errors": ["Against 15 barriers of small molecules on Ru, Rh, Ir and NiAl, derived from measurements (three are those of functionals that match molecular beams, one of them RPBE), the mean absolute error was 0.41 eV (46% of the mean size) in rev-vdW-DF2, 0.50 (55%) in r²SCAN+rVV10, 0.35 (39%) in optB88-vdW and 0.16 (18%) in RPBE. On average rev-vdW-DF2 put the 7 from the gas 0.56 eV (77%) too low, the 5 splittings on the surface 0.29 eV (31%) too low and the 3 recombinations 0.28 eV (22%) too high. In rev-vdW-DF2, 29 differences between them of over 0.2 eV (0.87 on average) were 58% off, and 86% had the right sign. So rev-vdW-DF2 missed our pass mark (0.2 eV and 25%, with differences under 50% off and 85% right in sign). RPBE met it. Trends between faces are barely tested. No measured case had a halogen, a precursor or a large ligand, or was on Mo or a silicide.", "A random 162 steps were searched again on PET-MAD alone, about three times as hard and from another seed. In rev-vdW-DF2 its top was over 0.1 eV lower (about 14% of a typical barrier) in 24, and that much higher in 11. Only 10 of the lower ones were converged saddles that lead to the products, and those were at most 0.5 eV lower.", "As a test of the program alone, VASP made r²SCAN+rVV10 single points on the same structures for 1099 steps of smaller fragments without spin. Its barriers differed from our DFT code's by a mean 0.004 eV (0.6% of their mean size), and by at most 0.03."], "outcome": "The top is a saddle that was converged on DFT's forces, with a negative curvature along its mode. DFT relaxations from its two sides gave the structures before and after it. Those could stop at 0.05 eV/Å, so either may be a shelf and no true minimum.", "top_above_the_reactants_eV": {"rev-vdW-DF2": 0.09, "r²SCAN+rVV10": 0.08, "optB88-vdW": 0.12, "RPBE": 0.1, "range": "0.04 eV, of values near zero (0.04 eV without RPBE)"}, "reaction_energy_eV": {"rev-vdW-DF2": -0.34, "r²SCAN+rVV10": -0.46, "optB88-vdW": -0.33, "RPBE": -0.41, "range": "0.13 eV, 34% of their mean size (0.13 eV without RPBE)", "signs": "agree"}, "rates": {"about": "By transition-state theory, at kT/h over the highest in free energy of the top and the two sides, with no tunnelling, diffusion or count of equivalent paths. Where two fragments meet, a constant is per site, and is to be multiplied by both coverages. The adsorbate's atoms vibrate harmonically on a rigid slab, with imaginary modes and those under 50 cm⁻¹ raised to that, which understates the entropy of what is loosely bound.", "°C": [200, 300, 400], "forward": {"rev-vdW-DF2_zero_point_change_to_the_top_eV": -0.01, "rev-vdW-DF2_prefactor_over_the_top_at_300_°C_per_s": "2.3e+12", "log10_rate_constant_per_s": {"rev-vdW-DF2": [11.5, 11.6, 11.7], "r²SCAN+rVV10": [11.5, 11.7, 11.8], "optB88-vdW": [11.2, 11.4, 11.5], "RPBE": [11.3, 11.5, 11.6], "range": [0.3, 0.3, 0.3], "range_without_RPBE": [0.3, 0.3, 0.3]}}, "backward": {"rev-vdW-DF2_zero_point_change_to_the_top_eV": -0.01, "rev-vdW-DF2_prefactor_over_the_top_at_300_°C_per_s": "1.6e+12", "log10_rate_constant_per_s": {"rev-vdW-DF2": [7.6, 8.4, 9.0], "r²SCAN+rVV10": [6.5, 7.5, 8.2], "optB88-vdW": [7.5, 8.3, 8.9], "RPBE": [6.8, 7.7, 8.4], "range": [1.1, 0.9, 0.8], "range_without_RPBE": [1.1, 0.9, 0.8]}}}, "in_rev-vdW-DF2": {"apart": {"SiI*": "Si to 2 Hf and 1 Si; I to 1 Hf", "I*": "I to 1 Hf", "Si*": "Si to 3 Hf and 2 Si"}, "along_the_path": {"before": {"eV_against_the_top_on_the_structures_mesh": -0.05, "parting_Si1–I2_Å": 2.75, "bonded": "Si to 3 Hf and 1 Si; I to 1 Hf"}, "top": {"eV_against_the_top_on_the_structures_mesh": 0.0, "parting_Si1–I2_Å": 3.13, "bonded": "Si to 3 Hf and 1 Si; I to 1 Hf"}, "after": {"eV_against_the_top_on_the_structures_mesh": -0.11, "parting_Si1–I2_Å": 3.88, "bonded": "Si to 3 Hf and 2 Si; I to 1 Hf"}}, "at_the_top": {"bonds_to_the_slab_Å": {"Si1–Si(s)": [2.37], "Si1–Hf(s)": [2.73, 2.76, 3.13], "I2–Hf(s)": [2.88]}, "own_bonds_Å": {"Si1–I2": 3.13}, "bader_charge_e": -0.74, "bader_charges_e": {"Si1": -0.27, "I2": -0.47}, "work_function_eV": {"clean": 4.4, "with_it": 4.83}, "d_band_centre_of_the_bonded_atoms_when_clean_eV": 1.4, "largest_move_of_a_slab_atom_Å": 0.32, "wavenumbers_cm-1": "24i 33 99 133 170 281", "structure_Å": "Si1 0.00 0.00 1.13; I2 0.55 -2.70 2.63; Si(s) -0.63 -0.76 -1.02; Hf(s) 1.80 0.53 -0.86; Hf(s) -1.20 1.95 -0.40; Hf(s) 1.11 -2.61 -0.19"}}, "run_times": ["a search for a fragment's poses with the learned potential PET-MAD (50 atoms): 102 s on 16 vCPUs (Intel Xeon).", "a search for a step's saddles with the learned potential PET-MAD (50 atoms): 244 s on 16 vCPUs (AMD EPYC).", "rev-vdW-DF2 search for a saddle and its ends in our DFT code, with the learned potential PET-MAD choosing the steps (50 atoms): 1,253 s on 16 vCPUs (Intel Xeon).", "rev-vdW-DF2 relaxation of a slab in our DFT code (48 atoms): 69 s on 16 vCPUs (Intel Xeon).", "rev-vdW-DF2 single point on a slab in our DFT code, with a search for lower electronic states, 3 runs (48 to 50 atoms): 25 to 305 s each on 16 vCPUs (Intel Xeon).", "r²SCAN+rVV10 single point on a slab in our DFT code, with a search for lower electronic states, 2 runs (48 to 50 atoms): 90 to 208 s each on 16 vCPUs (AMD EPYC, Intel Xeon).", "optB88-vdW single point on a slab in our DFT code, with a search for lower electronic states, 2 runs (48 to 50 atoms): 38 to 50 s each on 16 vCPUs (AMD EPYC).", "RPBE single point on a slab in our DFT code, with a search for lower electronic states, 2 runs (48 to 50 atoms): 24 to 42 s each on 16 vCPUs (AMD EPYC, Intel Xeon).", "searches for saddles and their ends with a learned potential, and not DFT (50 atoms): 24 s on one shared H100.", "rev-vdW-DF2 force constants of an adsorbate by finite differences in our DFT code (50 atoms): 204 s on 16 vCPUs (Intel Xeon)."]}